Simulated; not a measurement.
{"formula": "LaGaSi", "space_group": "I4_1md", "property": "Bader charges", "method": {"name": "r²SCAN, with Bader's analysis of the density", "program": "our DFT code", "known_error": "In our tests on over 100 crystals, our DFT code's and VASP's mean charges of an element differed by 0.01 e in the median, and by about 0.3 e at most, in perchlorates, where our DFT code's match a calculation with all the electrons."}, "notes": ["A Bader charge is not an oxidation state: in a salt it's usually smaller, and in an alloy it also counts how the atoms share the space.", "Our own script averages the atoms' charges, and gives any maximum of the density on a bond between two like atoms of a non-metal or metalloid to those atoms.", "Electrons between the atoms, as in an electride, count as an atom's unless the density has a maximum there."], "values": {"mean_charges_e": {"La": 1.41, "Ga": -0.52, "Si": -0.89}, "mean_basin_volumes_Å3": {"La": 23.0, "Ga": 20.8, "Si": 23.5}}, "structure": {"cell": {"a": 4.33, "c": 14.36}, "sites": [["La", "4a", 0, 0, 0], ["Ga", "4a", 0, 0, 0.417], ["Si", "4a", 0, 0, 0.5842]], "relaxed_in": "r²SCAN", "starting_structure": "a calculated one from the Materials Project"}, "ground_state": {"method": "r²SCAN", "program": "our DFT code", "energy_above_hull_meV_per_atom": 0, "magnetic_order": "none"}, "run_times": {"this_property": ["Our DFT code, r²SCAN single point with Bader charges (6 atoms, 800 k-points): 24 s on 4 vCPUs (AMD EPYC)."]}}